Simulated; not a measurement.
{"formula": "Co2MoAl", "space_group": "P4/mmm", "property": "altermagnetism and spin splitting", "method": {"name": "r²SCAN", "program": "dft", "known_error": "Its classing of a given order agreed with a second analysis for all 137 antiferromagnets in our tests, so it is as sure as the calculated order and structure."}, "notes": ["In the calculated order, spins are opposed in all of the Co–Co pairs at 2.75 Å and in none at 3.04 Å. The real crystal's pattern can be another.", "The remaining notes are on the crystal's structure and ground state.", "r²SCAN puts the magnetic metals Cr, Fe and Co too low in energy beside many of their compounds, so one that has been made can seem unstable, most of all where that element is among its competing phases.", "r²SCAN can give a metal moments that are too large, or that the real one lacks, and can choose the wrong order."], "structure": {"cell": {"a": 2.754, "c": 6.518}, "sites": [["Co", "2g", 0, 0, 0.2665], ["Mo", "1c", 0.5, 0.5, 0], ["Al", "1d", 0.5, 0.5, 0.5]], "relaxed_in": "r²SCAN", "starting_structure": "a calculated one from the Alexandria database"}, "values": {"is_altermagnet": false, "largest_spin_moment_within_a_sphere_μB": 1.21}, "ground_state": {"method": "r²SCAN", "program": "dft", "energy_above_hull_meV_per_atom": 59, "magnetic_order": "antiferromagnetic"}, "notes_on_the_results": {"notes": ["It isn't an altermagnet, since a translation takes one spin's atoms to the other's, which makes the two spins' bands the same at every k-point. None of the orders that were searched is one."]}}